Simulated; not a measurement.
{"formula": "TlCmTe2", "space_group": "R-3m", "property": "electric field gradients and quadrupole couplings", "method": {"name": "r²SCAN+rVV10", "program": "dft", "known_error": "In our tests on 74 crystals, none a known magnet or with a U, 83 quadrupole couplings lay typically 10% from the measured ones, but small ones can be far off, and in four salts with nearly degenerate d orbitals Fe's Mössbauer splittings were mostly 1.6 to 3 times too large."}, "notes": ["The gradients are for atoms at rest. Vzz is the tensor's principal value of largest size.", "Spin–orbit coupling is left out, which can move the gradients at and beside Tl, Cm and Te. In our tests it moved some heavy elements' by next to nothing, and Bi's in Bi₂Se₃ by over half.", "We haven't compared a gradient at Tl with measurement, so the known error doesn't cover it.", "The gradients are those of the magnetic state, whose order, uneven filling of the orbitals or slight distortion can give a site a gradient or an asymmetry that the structure's symmetry forbids. Where it makes a site's atoms differ, the largest is given.", "The remaining notes are on the crystal's structure and ground state.", "Nearly all the compounds of Cm from which the hull is built are copies of like elements' compounds, so a missing competing phase is likelier than usual.", "Without spin–orbit coupling, a narrow gap in r²SCAN+rVV10 of a compound of Sb, Te, Hg or Tl can be too wide as well as too narrow.", "With spin–orbit coupling a gap in r²SCAN+rVV10 is usually too narrow, so it needn't be nearer the real one than the gap without.", "r²SCAN+rVV10 can choose the wrong magnetic order, or give one to a crystal that really has none."], "structure": {"cell": {"a": 4.483, "c": 24.256}, "sites": [["Tl", "3a", 0, 0, 0], ["Cm", "3b", 0, 0, 0.5], ["Te", "6c", 0, 0, 0.2397]], "relaxed_in": "r²SCAN+rVV10", "starting_structure": "a guess, made by putting other elements into another crystal's structure, with its cell estimated from like compounds, by learned potentials and a fit to DFT's volumes"}, "values": {"sites": {"Tl": {"Vzz_1e21_V_per_m2": -2.8, "asymmetry": 0.0}, "Cm": {"Vzz_1e21_V_per_m2": null}, "Te": {"Vzz_1e21_V_per_m2": 3.61, "asymmetry": 0.01, "Vzz_axis": "along c"}}}, "ground_state": {"method": "r²SCAN+rVV10", "program": "dft", "energy_above_hull_meV_per_atom": 0, "magnetic_order": "antiferromagnetic"}, "notes_on_the_results": {"notes": ["In 10²¹ V/m², Vzz comes out as −0.6 (asymmetry 0.34) at Cm. That isn't given as a value, since the f shell may be partly filled, and this calculation can't be relied on for which of its orbitals are filled.", "By Löwdin's projections, Te's p orbital along the axis of Vzz holds 1.47 electrons, and the two across it 1.51 each on average. These counts move charge from anions to cations, so they compare only between sites with like neighbours, and to about 0.03 electron. In our tests an imbalance of under 0.2 electron followed the gradient poorly."]}, "run_times": {"this_property": ["r²SCAN+rVV10 single point with electric field gradients (8 atoms, 196 k-points, spin-polarised): 21 s on 16 vCPUs (Intel Xeon).", "r²SCAN+rVV10 single point (8 atoms, 196 k-points, spin-polarised): 35 s on 16 vCPUs (Intel Xeon).", "Together these used 15 vCPU-minutes."]}}